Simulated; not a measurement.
{"formula": "SrCaCuAs2", "space_group": "Cmc2_1", "property": "Bader charges", "method": {"name": "r²SCAN, with Bader's analysis of the density", "program": "our DFT code", "known_error": "In our tests on over 100 crystals, our DFT code's and VASP's mean charges of an element differed by 0.01 e in the median, and by about 0.3 e at most, in perchlorates, where our DFT code's match a calculation with all the electrons."}, "notes": ["A Bader charge is not an oxidation state: in a salt it's usually smaller, and in an alloy it also counts how the atoms share the space.", "Our own script averages the atoms' charges, and gives any maximum of the density on a bond between two like atoms of a non-metal or metalloid to those atoms.", "Electrons between the atoms, as in an electride, count as an atom's unless the density has a maximum there."], "structure": {"cell": {"a": 4.261, "b": 16.158, "c": 7.073}, "sites": [["Sr", "4a", 0, 0.2088, 0], ["Ca", "4a", 0, 0.0228, 0.3057], ["Cu", "4a", 0, 0.4107, 0.1598], ["As", "4a", 0, 0.1554, 0.5791], ["As", "4a", 0, 0.4396, 0.5179]], "relaxed_in": "r²SCAN", "starting_structure": "a calculated one from the Open Quantum Materials Database"}, "values": {"mean_charges_e": {"Sr": 1.42, "Ca": 1.39, "Cu": 0.04, "As": -1.42}, "mean_basin_volumes_Å3": {"Sr": 21.1, "Ca": 13.5, "Cu": 16.5, "As": 35.3}}, "ground_state": {"method": "r²SCAN", "program": "our DFT code", "energy_above_hull_meV_per_atom": 92, "magnetic_order": "none"}, "run_times": {"this_property": ["Our DFT code, r²SCAN single point with Bader charges (10 atoms, 360 k-points): 46 s on 4 vCPUs (AMD EPYC)."]}}